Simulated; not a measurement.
{"formula": "Zr3RhSe", "space_group": "Cmcm", "property": "orbital make-up of the electronic states", "method": {"name": "r²SCAN, with Löwdin's projections of the states", "program": "our DFT code", "known_error": "In our tests on 61 crystals, our DFT code and VASP agreed within 0.05 eV on a centre and 1 point on a share nine times in ten, but another choice of orbitals often changes a share by 10 to 60% of itself, and typically moves a centre by 0.1 eV, or by 0.3 for an early metal's d and 0.7 for a metal's p."}, "notes": ["Our DFT code projects the states on free atoms' orbitals, made orthogonal by Löwdin's method, and our own script averages over energy, so counts and shares are approximate.", "A shell's centre is the mean energy of the middle 80% of its filled states, over all its element's atoms, and its marks are the means around their 10% and 90% points. Its count includes its share of the bonds, so a formally empty shell has one too.", "Energies are from the Fermi level, and states are counted down to −12 eV, or −17 for Zr 4d and Se 4p. A shell may have gaps between its marks, so its centre is a mean and needn't be a level. Weight in a distant band can pull a mark far out, and the centre too.", "Densities of states are of both spins, and are converged to about 5%, except beside narrow peaks and in dips. Those at the Fermi level are averaged over about 0.1 eV, so beside a steep edge they take in its tail.", "The rest of the states lies in shells that aren't named, such as most elements' outer s, or in no orbital, as between the atoms. Most metals' empty p shells aren't projected on, so their neighbours' counts and shares take in part of that weight.", "These states are calculated without spin–orbit coupling, which would split Se 4p."], "values": {"filled_shells": {"Zr 4d": {"electrons_per_atom": 3.0, "centre_eV": -2.3, "lower_mark_eV": -5.5, "upper_mark_eV": -0.5}, "Rh 4d": {"electrons_per_atom": 8.2, "centre_eV": -3.28, "lower_mark_eV": -3.9, "upper_mark_eV": -2.1}, "Se 4p": {"electrons_per_atom": 4.4, "centre_eV": -5.41, "lower_mark_eV": -6.4, "upper_mark_eV": -3.2}}, "states_at_the_fermi_level_per_eV_per_atom": 0.42, "mean_states_per_eV_per_atom_in_ranges_from_the_fermi_level": {"−1.5 to 0 eV": 0.74, "−0.3 to 0 eV": 0.4, "0 to 0.3 eV": 0.56, "0 to 1.5 eV": 0.86}, "shares_at_the_fermi_level_percent": {"Zr 4d": 76, "Rh 4d": 11, "Se 4p": 2, "the rest": 10}, "states_at_the_fermi_level_per_eV_per_atom_of_its_element": {"Zr 4d": 0.53, "Rh 4d": 0.24, "Se 4p": 0.05}}, "structure": {"cell": {"a": 3.521, "b": 12.21, "c": 9.717}, "sites": [["Zr", "4c", 0, 0.0773, 0.25], ["Zr", "8f", 0, 0.3423, 0.0801], ["Rh", "4c", 0, 0.7434, 0.25], ["Se", "4a", 0, 0, 0]], "relaxed_in": "r²SCAN", "starting_structure": "a calculated one from the Open Quantum Materials Database"}, "ground_state": {"method": "r²SCAN", "program": "our DFT code", "energy_above_hull_meV_per_atom": 76, "magnetic_order": "none"}, "notes_on_the_results": {"notes": ["Within 1.5 eV of the Fermi level the density of states, per eV and atom and averaged over about 0.1 eV, is highest (1.26) at −1.10 eV. It stays above half of that from −1.68 to −0.53 eV, which reaches beyond those 1.5 eV. Within 1.5 eV of the Fermi level it is lowest (0.39) at −0.10 eV."]}, "run_times": {"this_property": ["Our DFT code, r²SCAN single point with density of states (10 atoms, 484 k-points, 2,527-point k-mesh for the density of states): 31 s on 16 vCPUs (AMD EPYC)."]}}